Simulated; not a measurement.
{"material": "amorphous SiO₂", "defect": "Ir in place of Si", "method": "These results are calculated by density functional theory, in the hybrid HSE06 unless a key names another functional. The film is modelled by 6 periodic cells, with no surface, which were chosen from 12 for a low energy, a wide gap and few dangling bonds. First the learned potential PET-MAD-S 1.6 quenched them from the melt at about 80 K/ps, with springs to keep hot anions from pairing. r²SCAN then aged each by keeping whichever of over 100 local disturbances lowered it, and r²SCAN+rVV10 relaxed it to zero stress. Plain r²SCAN then relaxed its atoms once more. Each site is a random Si atom of a cell. The film only relaxes about the defect, and isn't melted or annealed with it, so an impurity that was there during growth may be bonded otherwise. Our plane-wave PAW DFT code relaxed each charge at fixed volume and spin, first in r²SCAN (500 eV) from distorted starts and from the neighbouring charges' structures, and then in HSE06 (450 eV) from the best of those, at the k-point (¼, ¼, ¼), with Γ too for the band edges. Spin–orbit coupling and zero-point motion are left out. Charged cells have Kumagai and Oba's correction, and vertical levels that of Gake et al., both in our own code, with the film's dielectric constants from perturbation theory in r²SCAN, at Γ in one to three of its cells.", "known_error": "In our tests, mostly on vacancies, H and main-group guests in oxides and nitrides, a site's thermodynamic level in HSE06 moved by 0.05 eV in VASP at the same structures (root mean square), by 0.2 in a cell four times as large, and by 0.2 with 60% more starts, which moved a mean of six sites by 0.1. Most hardly moved, and a few by 1 eV or more. Those starts moved HSE06's vertical levels by 0.4 eV, and formation energies in both HSE06 and r²SCAN by 0.2, apart from two sites in Si₃N₄. Where we compared them, HSE06's gaps of such cells lay from about 1.5 eV under measured ones (SiO₂ and AlN) to about 1 over (Nb₂O₅), so whether a level near an edge is in a real film's gap isn't settled.", "check_against_measurements": "In HSE06, eleven vertical levels in amorphous oxides were 0.9 eV from measured absorption, photoemission and detrapping energies (root mean square), which misses our bar of 0.6, though an absorption also has the attraction that these leave out. The error in a change was 1.2 eV, against 2.1 for predicting none. HSE06's thermodynamic levels in two silicate glasses failed against redox potentials in melts: under 80% of pairs were in order, and changes were worse than predicting none. A melt compensates each charge and these cells don't, and the errors follow the defect's charge, by about 1 eV for each unit.", "warnings": ["Some of these results are doubtful; see the notes after them."], "definitions": "A level is the Fermi level at which two relaxed charges are equal in energy, whatever barrier lies between them. A vertical level keeps the atoms of its first charge, and has no attraction between electron and hole. Each method's edges are its own highest filled and lowest empty levels of the same cell with nothing added. They can be tail states, and they and the film's own traps can lie on the miscoordinated atoms that a fast quench leaves. U is the level at which a charge gains an electron less that at which it loses one. It is given only at sites where every carrier is on or beside the defect, and the spin on the Ir changes in both steps with no bond between anions made or broken, so its mean needn't be the difference of the mean levels. A carrier counts as spread if under about half of it lies in a sphere of 15 atoms' volume. So small a cell can't hold a shallow, hydrogen-like state. A state with no unpaired electron is spin-restricted. Each method has its own state of each charge, which is the lowest that it found, except that one with a spread carrier has to be 0.7 eV lower to count, and one with a carrier trapped elsewhere 0.5 eV. Charges that weren't tried can be lower, as the film itself can trap further carriers. A bond is any contact within 0.45 Å of the covalent radii's sum that no third atom bridges at over 80°. Formation energies have the Fermi level at the method's own valence edge, and exchange atoms with fcc Ir and Si. They leave out what the glass itself gained, where undoing the defect shows a gain. If the Ir held all the change, its formal valence would be the charge plus 4. An atom's spin or share is that in its Voronoi cell.", "charges_tried": ["+1", "0", "−1", "−2"], "charges_left_out_as_too_large_for_the_cell": ["−3"], "site": "5 of 6", "place_angstrom": [7.23, 10.04, 3.3], "bonds_of_the_Si_that_was_there_in_r2scan": "O at 1.61, O at 1.61, O at 1.63, O at 1.65 Å", "the_host_cells_atoms_by_number_of_bonds_in_r2scan": {"O": {"2": 72}, "Si": {"4": 36}}, "structure_before_relaxing_made_from_the_r2scan_host": {"lattice_angstrom": [[11.877, -0.06, -0.297], [-0.068, 11.385, -0.465], [-0.317, -0.476, 11.243]], "positions_angstrom": {"O1": [5.76, 6.25, 10.24], "O2": [6.48, -0.36, 7.38], "O3": [9.84, 4.15, 0.96], "O4": [4.8, 6.81, 7.69], "O5": [5.25, 3.54, -0.12], "O6": [11.4, 9.49, 7.95], "O7": [1.22, 1.02, 10.57], "O8": [0.94, 4.47, 8.99], "O9": [3.06, 2.71, 9.34], "O10": [4.76, 6.53, 3.7], "O11": [6.75, 5.13, 1.15], "O12": [8.39, 1.08, 6.36], "O13": [3.46, 5.29, 9.33], "O14": [11.2, 0.19, 5.59], "O15": [4.84, 10.05, 8.8], "O16": [8.43, 9.53, -0.23], "O17": [0.31, 7.93, 6.27], "O18": [10.52, 5.15, 7.31], "O19": [1.69, 4.62, 3.09], "O20": [1.73, 10.85, 5.32], "O21": [11.64, 9.66, 3.37], "O22": [7.74, 4.56, 10.16], "O23": [7.79, 10.16, 4.8], "O24": [3.38, 1.71, 6.04], "O25": [1.14, 8.69, 1.66], "O26": [3.09, -0.08, 7.99], "O27": [7.16, 10.96, 9.42], "O28": [11.54, 10.78, 1.01], "O29": [11.13, 3.67, 3.34], "O30": [5.88, 9.14, 3.41], "O31": [1.48, 3.14, 5.09], "O32": [8.21, 7.13, 0.59], "O33": [2.55, 6.49, 1.58], "O34": [5.38, 1.32, 9.15], "O35": [4.0, 4.14, 4.92], "O36": [0.9, 0.68, 3.74], "O37": [10.39, 8.42, 1.27], "O38": [9.08, 2.22, 2.79], "O39": [0.43, 2.06, 1.6], "O40": [10.5, 5.2, 9.89], "O41": [5.85, 4.47, 8.34], "O42": [8.43, 3.48, 5.41], "O43": [0.14, 6.98, 8.76], "O44": [8.76, 6.06, 5.4], "O45": [2.18, 11.55, 1.0], "O46": [9.72, 10.61, 9.69], "O47": [0.37, 5.49, 5.24], "O48": [2.37, 10.06, 9.78], "O49": [11.27, 2.87, 10.47], "O50": [2.61, 6.65, 6.09], "O51": [4.87, 4.12, 2.52], "O52": [2.78, 4.05, 7.15], "O53": [8.74, 4.79, 3.16], "O54": [9.83, 7.63, 7.18], "O55": [2.08, 3.88, 0.6], "O56": [8.58, 0.67, 0.89], "O57": [3.46, 8.61, 2.96], "O58": [8.94, 10.24, 7.17], "O59": [8.21, 9.15, 2.38], "O60": [2.93, 8.65, 7.65], "O61": [7.23, 0.16, 3.11], "O62": [4.5, 8.36, 5.51], "O63": [6.49, 4.88, 4.53], "O64": [12.04, 5.45, 0.88], "O65": [10.86, 0.6, 8.24], "O66": [10.53, 2.55, 6.63], "O67": [8.22, 3.13, 7.99], "O68": [8.02, 5.79, 7.86], "O69": [1.38, 7.4, 3.87], "O70": [1.12, 1.52, 7.31], "O71": [4.06, 1.26, -0.15], "O72": [6.72, 2.42, 1.75], "Si73": [2.38, 0.64, 6.76], "Si74": [1.17, 6.89, 5.38], "Si75": [8.08, 4.83, 4.62], "Si76": [5.0, 4.93, 3.92], "Si77": [8.91, 2.57, 6.63], "Si78": [0.38, 11.02, 4.43], "Si79": [1.68, 5.13, 1.58], "Si80": [2.34, -0.01, 11.17], "Si81": [4.96, 5.73, 8.9], "Si82": [11.41, 1.22, 6.86], "Si83": [0.97, 2.71, 0.21], "Si84": [2.16, 7.78, 2.51], "Si85": [0.64, 4.23, 4.26], "Si86": [2.52, 4.12, 8.73], "Si87": [3.27, 9.99, 8.44], "Si88": [7.87, 1.35, 2.16], "Si89": [11.62, 9.34, 1.76], "Si90": [11.41, 7.98, 7.39], "Si91": [5.91, 3.77, 1.33], "Si92": [10.19, 10.55, 8.15], "Si93": [8.62, 11.03, -0.79], "Si94": [7.47, 4.44, 8.57], "Si95": [5.99, -0.18, 8.91], "Si96": [4.7, 8.15, 3.91], "Si97": [9.28, 6.15, 6.92], "Si98": [3.75, 7.59, 6.74], "Si99": [-0.37, 5.43, 8.9], "Si100": [9.73, 3.69, 2.53], "Si101": [0.83, 0.6, 2.14], "Si102": [4.27, 1.99, 10.14], "Si103": [7.25, 6.03, -0.09], "Si104": [7.87, 10.96, 6.2], "Si105": [8.8, 8.56, 1.0], "Si106": [10.65, 4.21, 11.17], "Si107": [2.95, 3.27, 5.77], "Ir108": [7.23, 10.04, 3.3]}}, "gap_in_hse06_ev": 7.45, "gap_in_r2scan_ev": 6.3, "levels": [{"charges": "+1/0", "above_valence_edge_in_hse06_ev": 1.25, "below_conduction_edge_in_hse06_ev": 6.2, "above_valence_edge_in_r2scan_ev": 0.65}, {"charges": "0/−1", "above_valence_edge_in_hse06_ev": 4.23, "below_conduction_edge_in_hse06_ev": 3.22, "above_valence_edge_in_r2scan_ev": 3.56}, {"charges": "−1/−2", "above_valence_edge_in_hse06_ev": 6.72, "below_conduction_edge_in_hse06_ev": 0.73, "above_valence_edge_in_r2scan_ev": 5.9}], "vertical_levels": [{"from_charge": "+1", "to_charge": "0", "above_valence_edge_in_hse06_ev": 2.44, "below_conduction_edge_in_hse06_ev": 5.01}, {"from_charge": "0", "to_charge": "+1", "above_valence_edge_in_hse06_ev": 0.18, "below_conduction_edge_in_hse06_ev": 7.26}, {"from_charge": "0", "to_charge": "−1", "above_valence_edge_in_hse06_ev": 5.25, "below_conduction_edge_in_hse06_ev": 2.2}, {"from_charge": "−1", "to_charge": "0", "above_valence_edge_in_hse06_ev": 3.23, "below_conduction_edge_in_hse06_ev": 4.22}, {"from_charge": "−1", "to_charge": "−2", "above_valence_edge_in_hse06_ev": 7.65, "below_conduction_edge_in_hse06_ev": -0.2, "notes_on_hse06": ["Here it lies within the conduction band."]}, {"from_charge": "−2", "to_charge": "−1", "above_valence_edge_in_hse06_ev": 5.78, "below_conduction_edge_in_hse06_ev": 1.67}], "u_by_charge_in_hse06_ev": {"0": 2.98, "−1": 2.49}, "states_in_hse06": [{"charge": "+1", "unpaired_electrons": 2, "carriers": "on or beside the defect", "lowest_of_the_charges_tried_at_fermi_levels": "below 1.25 eV", "formation_energy_in_r2scan_ev": 7.93, "correction_included_in_hse06_ev": 0.6, "bonds_of_the_added_Ir": "O at 1.78, O at 1.78, O at 1.86, O at 1.87 Å", "atoms_with_most_spin": [{"atom": "Ir108", "spin": 1.11}, {"atom": "O61", "spin": 0.31, "from_the_added_atom_angstrom": 1.9, "bonds": "Si at 1.67, Ir at 1.86 Å"}, {"atom": "O30", "spin": 0.31, "from_the_added_atom_angstrom": 1.9, "bonds": "Si at 1.64, Ir at 1.87 Å"}, {"atom": "O59", "spin": 0.11, "from_the_added_atom_angstrom": 1.8, "bonds": "Si at 1.69, Ir at 1.78 Å"}], "other_minima": [{"uncorrected_energy_over_this_in_hse06_ev": 0.45, "unpaired_electrons": 4}, {"uncorrected_energy_over_this_in_hse06_ev": 0.46, "unpaired_electrons": 0}], "unpaired_electrons_tried_in_either_method": [0, 2, 4], "starts": {"HSE06": 3, "r²SCAN": 14}, "largest_force_ev_per_angstrom": 0.029, "relaxed_positions_of_atoms_that_moved_over_0.15_angstrom": {"O2": [6.44, -0.14, 7.53], "O3": [9.85, 4.34, 0.93], "O10": [4.47, 6.28, 3.76], "O12": [8.38, 1.06, 6.2], "O16": [8.63, 9.42, -0.6], "O22": [7.73, 4.42, 10.08], "O23": [7.16, 10.2, 4.99], "O27": [7.14, 11.08, 9.53], "O29": [11.17, 3.84, 3.29], "O30": [6.17, 8.36, 3.48], "O32": [8.31, 7.04, 0.42], "O34": [5.32, 1.41, 9.27], "O35": [4.09, 3.91, 4.97], "O37": [10.27, 8.49, 1.39], "O38": [9.26, 2.33, 2.62], "O42": [8.35, 3.44, 5.26], "O46": [9.75, 10.75, 9.59], "O51": [5.06, 3.94, 2.61], "O56": [8.7, 0.44, 0.98], "O57": [3.61, 8.55, 2.9], "O59": [7.75, 9.31, 1.72], "O61": [7.56, 0.37, 3.27], "O63": [6.49, 5.04, 4.58], "O65": [10.75, 0.69, 8.11], "O66": [10.5, 2.58, 6.45], "O69": [1.54, 7.44, 3.93], "O72": [6.88, 2.37, 1.56], "Si76": [5.01, 4.77, 3.99], "Si77": [8.88, 2.57, 6.48], "Si88": [8.07, 1.42, 2.08], "Si95": [5.94, -0.06, 9.06], "Si96": [4.67, 7.86, 3.93], "Si100": [9.79, 3.85, 2.47], "Si104": [7.75, 11.07, 6.3], "Si105": [8.82, 8.51, 0.69], "Ir108": [7.08, 9.98, 3.22]}}, {"charge": "0", "unpaired_electrons": 3, "carriers": "on or beside the defect", "lowest_of_the_charges_tried_at_fermi_levels": "above 1.25 eV and below 4.23 eV", "formation_energy_in_r2scan_ev": 8.57, "bonds_of_the_added_Ir": "O at 1.85, O at 1.86, O at 1.89, O at 1.89 Å", "atoms_with_most_spin": [{"atom": "Ir108", "spin": 1.89}, {"atom": "O23", "spin": 0.28, "from_the_added_atom_angstrom": 1.9, "bonds": "Si at 1.61, Ir at 1.85 Å"}, {"atom": "O59", "spin": 0.27, "from_the_added_atom_angstrom": 1.9, "bonds": "Si at 1.62, Ir at 1.86 Å"}, {"atom": "O61", "spin": 0.25, "from_the_added_atom_angstrom": 1.9, "bonds": "Si at 1.63, Ir at 1.89 Å"}], "unpaired_electrons_tried_in_either_method": [1, 3, 5], "starts": {"HSE06": 1, "r²SCAN": 13}, "largest_force_ev_per_angstrom": 0.028, "relaxed_positions_of_atoms_that_moved_over_0.15_angstrom": {"O2": [6.45, -0.07, 7.58], "O3": [9.84, 4.33, 0.93], "O5": [5.14, 3.57, 0.04], "O6": [11.34, 9.57, 7.84], "O10": [4.44, 6.25, 3.73], "O12": [8.39, 1.02, 6.19], "O16": [8.82, 9.41, -0.68], "O22": [7.73, 4.39, 10.05], "O23": [7.15, 10.17, 5.01], "O27": [7.13, 11.02, 9.59], "O29": [11.16, 3.86, 3.29], "O30": [6.21, 8.26, 3.46], "O32": [8.36, 7.03, 0.33], "O34": [5.35, 1.42, 9.34], "O35": [4.09, 3.92, 4.98], "O37": [10.19, 8.49, 1.44], "O38": [9.29, 2.3, 2.64], "O42": [8.29, 3.41, 5.26], "O44": [8.9, 5.98, 5.39], "O46": [9.76, 10.87, 9.56], "O51": [5.16, 3.9, 2.67], "O56": [8.79, 0.44, 0.97], "O57": [3.61, 8.53, 2.88], "O59": [7.57, 9.28, 1.49], "O61": [7.62, 0.31, 3.26], "O63": [6.48, 5.1, 4.65], "O65": [10.75, 0.7, 8.05], "O66": [10.48, 2.59, 6.4], "O67": [8.21, 3.06, 7.84], "O69": [1.55, 7.44, 3.94], "O72": [6.94, 2.35, 1.55], "Si76": [5.03, 4.78, 4.01], "Si77": [8.86, 2.53, 6.45], "Si82": [11.36, 1.27, 6.7], "Si88": [8.11, 1.35, 2.1], "Si91": [6.06, 3.7, 1.35], "Si92": [10.14, 10.65, 8.02], "Si93": [8.75, 11.01, -0.87], "Si95": [5.97, -0.05, 9.1], "Si96": [4.71, 7.84, 3.88], "Si102": [4.19, 2.03, 10.28], "Si103": [7.32, 5.92, -0.19], "Si104": [7.7, 11.03, 6.25], "Si105": [8.76, 8.53, 0.67], "Ir108": [7.12, 9.89, 3.18]}}, {"charge": "−1", "unpaired_electrons": 2, "carriers": "on or beside the defect", "lowest_of_the_charges_tried_at_fermi_levels": "above 4.23 eV and below 6.72 eV", "formation_energy_in_r2scan_ev": 12.13, "correction_included_in_hse06_ev": 0.32, "bonds_of_the_added_Ir": "O at 1.87, O at 1.89, O at 1.97, O at 1.99 Å", "atoms_with_most_spin": [{"atom": "Ir108", "spin": 1.43}, {"atom": "O23", "spin": 0.21, "from_the_added_atom_angstrom": 1.9, "bonds": "Si at 1.58, Ir at 1.87 Å"}, {"atom": "O59", "spin": 0.18, "from_the_added_atom_angstrom": 1.9, "bonds": "Si at 1.59, Ir at 1.89 Å"}], "unpaired_electrons_tried_in_either_method": [0, 2, 4], "starts": {"HSE06": 1, "r²SCAN": 16}, "largest_force_ev_per_angstrom": 0.016, "relaxed_positions_of_atoms_that_moved_over_0.15_angstrom": {"O2": [6.48, -0.02, 7.62], "O3": [9.82, 4.37, 0.94], "O5": [5.12, 3.59, 0.07], "O6": [11.32, 9.57, 7.85], "O10": [4.39, 6.22, 3.76], "O12": [8.4, 1.01, 6.2], "O15": [4.84, 10.17, 8.91], "O16": [8.89, 9.43, -0.64], "O20": [1.65, 10.74, 5.4], "O22": [7.72, 4.38, 10.06], "O23": [7.08, 10.16, 5.04], "O24": [3.3, 1.58, 5.99], "O25": [1.06, 8.61, 1.76], "O27": [7.13, 11.0, 9.64], "O29": [11.14, 3.93, 3.29], "O30": [6.3, 8.06, 3.47], "O32": [8.38, 7.04, 0.29], "O34": [5.37, 1.43, 9.39], "O35": [4.07, 3.89, 4.97], "O36": [0.99, 0.54, 3.74], "O37": [10.17, 8.48, 1.48], "O38": [9.3, 2.33, 2.65], "O42": [8.29, 3.42, 5.27], "O46": [9.76, 10.9, 9.55], "O50": [2.61, 6.62, 6.26], "O51": [5.19, 3.9, 2.68], "O56": [8.85, 0.51, 0.97], "O57": [3.65, 8.51, 2.87], "O59": [7.5, 9.28, 1.45], "O60": [3.07, 8.7, 7.64], "O61": [7.59, 0.37, 3.26], "O62": [4.48, 8.25, 5.42], "O63": [6.45, 5.08, 4.69], "O65": [10.75, 0.69, 8.04], "O66": [10.48, 2.59, 6.4], "O67": [8.21, 3.06, 7.84], "O69": [1.57, 7.44, 3.96], "O72": [7.0, 2.4, 1.51], "Si76": [5.02, 4.77, 4.02], "Si77": [8.85, 2.52, 6.45], "Si82": [11.35, 1.28, 6.69], "Si88": [8.11, 1.34, 2.14], "Si91": [6.08, 3.71, 1.35], "Si92": [10.12, 10.65, 8.01], "Si93": [8.77, 11.03, -0.82], "Si95": [6.0, -0.04, 9.14], "Si96": [4.78, 7.81, 3.86], "Si100": [9.74, 3.85, 2.49], "Si102": [4.19, 2.05, 10.3], "Si103": [7.32, 5.95, -0.2], "Si104": [7.68, 11.01, 6.23], "Si105": [8.71, 8.56, 0.71], "Ir108": [7.06, 9.86, 3.2]}}, {"charge": "−2", "unpaired_electrons": 1, "carriers": "on or beside the defect", "lowest_of_the_charges_tried_at_fermi_levels": "above 6.72 eV", "formation_energy_in_r2scan_ev": 18.04, "correction_included_in_hse06_ev": 1.54, "bonds_of_the_added_Ir": "O at 1.95, O at 1.96, O at 2.05, O at 2.07 Å", "atoms_with_most_spin": [{"atom": "Ir108", "spin": 0.82}], "unpaired_electrons_tried_in_either_method": [1, 3], "starts": {"HSE06": 1, "r²SCAN": 13}, "largest_force_ev_per_angstrom": 0.018, "relaxed_positions_of_atoms_that_moved_over_0.15_angstrom": {"O1": [5.85, 6.18, 10.11], "O2": [6.54, 0.06, 7.67], "O3": [9.81, 4.38, 0.95], "O5": [5.1, 3.62, 0.1], "O10": [4.34, 6.22, 3.81], "O12": [8.44, 0.95, 6.18], "O13": [3.53, 5.3, 9.2], "O15": [4.86, 10.2, 8.9], "O16": [8.99, 9.43, -0.65], "O20": [1.64, 10.71, 5.4], "O22": [7.7, 4.34, 10.04], "O23": [7.03, 10.05, 5.14], "O24": [3.27, 1.57, 5.96], "O25": [1.08, 8.59, 1.77], "O27": [7.12, 10.96, 9.7], "O29": [11.1, 3.96, 3.31], "O30": [6.35, 7.92, 3.48], "O32": [8.45, 7.02, 0.19], "O34": [5.39, 1.45, 9.45], "O35": [4.04, 3.86, 4.94], "O36": [0.99, 0.52, 3.74], "O37": [10.19, 8.42, 1.47], "O38": [9.31, 2.33, 2.65], "O41": [5.87, 4.43, 8.18], "O42": [8.28, 3.39, 5.25], "O44": [8.9, 5.93, 5.39], "O46": [9.75, 10.96, 9.57], "O50": [2.61, 6.63, 6.28], "O51": [5.22, 3.94, 2.68], "O52": [2.73, 3.89, 7.15], "O53": [8.57, 4.81, 3.12], "O56": [8.86, 0.51, 1.01], "O57": [3.67, 8.49, 2.86], "O59": [7.49, 9.22, 1.39], "O60": [3.1, 8.7, 7.65], "O61": [7.49, 0.44, 3.29], "O62": [4.46, 8.27, 5.4], "O63": [6.43, 5.05, 4.75], "O65": [10.77, 0.67, 8.04], "O66": [10.47, 2.57, 6.38], "O67": [8.19, 3.02, 7.82], "O69": [1.57, 7.44, 3.97], "O72": [7.04, 2.45, 1.47], "Si76": [5.01, 4.78, 4.03], "Si77": [8.83, 2.46, 6.42], "Si82": [11.34, 1.25, 6.68], "Si88": [8.09, 1.34, 2.17], "Si89": [11.52, 9.22, 1.83], "Si91": [6.1, 3.75, 1.35], "Si92": [10.1, 10.65, 8.05], "Si93": [8.79, 11.03, -0.78], "Si94": [7.47, 4.31, 8.44], "Si95": [6.03, -0.02, 9.16], "Si96": [4.83, 7.81, 3.85], "Si100": [9.71, 3.85, 2.49], "Si102": [4.2, 2.06, 10.33], "Si103": [7.35, 5.96, -0.23], "Si104": [7.67, 10.96, 6.22], "Si105": [8.72, 8.55, 0.7], "Si107": [2.88, 3.13, 5.75], "Ir108": [7.02, 9.83, 3.2]}}], "notes_on_the_results": {"warnings": ["HSE06 often shares a hole between two O in silica, as at five of our six sites of Al there, where spin resonance finds it on one."]}}